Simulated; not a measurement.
{"formula": "La2Mo2O9", "space_group": "P1", "property": "large polarons", "method": {"name": "r²SCAN, by Fröhlich's model and Feynman's solution of it, from the band masses, the Born charges and the vibrations at Γ", "program": "dft", "known_error": "In our tests on six simple semiconductors and halides, the electrons' coupling lay within 20% of the value that follows from measurements in five (listed by Devreese, arXiv:cond-mat/0004497) and was half of it in CuCl (whose measured phonon we took from memory), and holes, edges of d or f bands and compounds of Pb, Bi or Po weren't tested."}, "notes": ["Masses are in electron masses, at the polar phonons' energy from each band edge, and α is the Fröhlich coupling. The model leaves out short-range forces, which can trap a carrier whatever its α.", "Here k is in the reciprocal vectors of the cell that is given.", "The remaining notes are on the crystal's structure and ground state.", "In a wide-gap oxide of Ti, V, Nb, Ta, Mo or W, the gap in r²SCAN is typically 0 to 15% below the measured edge of absorption, by our tests."], "structure": {"cell": {"a": 7.177, "b": 7.218, "c": 7.234, "alpha": 92.16, "beta": 91.44, "gamma": 90.25}, "sites": [["La", "1a", 0, 0, 0], ["La", "1a", 0.1788, 0.3116, 0.5004], ["La", "1a", 0.5089, 0.7889, 0.7454], ["La", "1a", 0.7367, 0.5184, 0.1749], ["Mo", "1a", 0.1838, 0.4555, 0.9768], ["Mo", "1a", 0.54, 0.9807, 0.1941], ["Mo", "1a", 0.6447, 0.3268, 0.638], ["Mo", "1a", 0.986, 0.8391, 0.5221], ["O", "1a", 0.0073, 0.9789, 0.3311], ["O", "1a", 0.0354, 0.6508, 0.0186], ["O", "1a", 0.057, 0.3222, 0.1623], ["O", "1a", 0.1034, 0.249, 0.8216], ["O", "1a", 0.1936, 0.8891, 0.6456], ["O", "1a", 0.2786, 0.5353, 0.7508], ["O", "1a", 0.3507, 0.9228, 0.0248], ["O", "1a", 0.3937, 0.1151, 0.3419], ["O", "1a", 0.3989, 0.4774, 0.0993], ["O", "1a", 0.5012, 0.1459, 0.7082], ["O", "1a", 0.5233, 0.4684, 0.4791], ["O", "1a", 0.6243, 0.8214, 0.3707], ["O", "1a", 0.6901, 0.8085, 0.0246], ["O", "1a", 0.6962, 0.1609, 0.1262], ["O", "1a", 0.7061, 0.4787, 0.8285], ["O", "1a", 0.8261, 0.9038, 0.697], ["O", "1a", 0.8424, 0.2508, 0.5217], ["O", "1a", 0.974, 0.6017, 0.4476]], "relaxed_in": "r²SCAN", "starting_structure": "a calculated one from the Alexandria database"}, "values": {"electron_frohlich_coupling": null, "electron_polaron_binding_meV": null, "electron_polaron_mass_m_e": null, "hole_frohlich_coupling": 9.59, "hole_polaron_binding_meV": null, "hole_polaron_mass_m_e": null, "mean_longitudinal_polar_phonon_meV": 50}, "ground_state": {"method": "r²SCAN", "program": "dft", "energy_above_hull_meV_per_atom": 22, "magnetic_order": "none"}, "notes_on_the_results": {"notes": ["ε∞ is 4.28 and ε₀ is 20.6, and 1/ε∞ − 1/ε₀, as a mean over directions, is 0.184. The longitudinal polar modes that screen most lie between 21 and 114 meV. One mean stands for them only roughly.", "Electrons, at the zone-boundary point k = (0.5, 0.5, −0.5): the conductivity mass is 15, and α uses ⟨√m⟩² = 11. Summed over the polar modes, α is 10.70, and with a mean phonon of 50 meV the length √(ħ/2mω) is 2.7 Å. The polaron is bound by 744 meV, and its mass is 2600. By direction and band, the masses run from about 5.1 to 25 or more, so one mass stands for them only roughly. The polaron's binding and mass are unsure, since so strongly coupled a carrier may well trap itself and hop, which a large polaron's model doesn't describe. Many carriers would lie further from the edge than the band was followed, so the conductivity mass and the polaron's mass are rough. None of these numbers for the electrons counts as a value, since in r²SCAN another valley at a point near k = (−0.06, 0.45, 0.02), or a flat stretch of the band, lies within 0.05 eV of their edge, and the model leaves that out.", "Holes, at the zone-boundary point k = (0, 0.5, 0): the conductivity mass is 6.8, and α uses ⟨√m⟩² = 8.8. Summed over the polar modes, α is 9.59, and with a mean phonon of 50 meV the length √(ħ/2mω) is 3.0 Å. The polaron is bound by 630 meV, and its mass is 1100. With the band's anisotropy, the coupling adds to the polaron's mass, to first order, as α = 13.60 would in a round band. By direction and band, the masses run from about 2.3 to 42 or more, so one mass stands for them only roughly. The polaron's binding and mass count as no value, since so strongly coupled a carrier may well trap itself and hop, which a large polaron's model doesn't describe. Many carriers would lie further from the edge than the band was followed, so the conductivity mass and the polaron's mass are rough.", "Each band within 0.12 eV of an edge is calculated out to 0.4 Å⁻¹ from it, and interpolated smoothly between the calculated directions. The conductivity mass is from the carriers' mean squared speed in those bands, by Boltzmann's weights. Their kT is set to two fifths of the phonons' energy, so that a parabolic band's current would be carried at that energy.", "For the coupling and the range of masses, a band is taken as a parabola in each direction, which understates α and the polaron's mass where it flattens further out. Where it doesn't reach the phonons' energy, the parabola is fitted where it comes nearest to that, and is rough. In the coupling, a split-off band counts by its Boltzmann factor at 300 K, or is left out if it's over 0.04 eV away and flat in some direction. A polaron's mass is the conductivity mass times the factor that Feynman's whole solution gives for the ellipsoid that best fits its band.", "The remaining notes are on the crystal's structure and ground state.", "Another structure of this formula, one built by analogy in space group P-1, lies 22 meV per atom below the crystal."]}, "run_times": {"this_property": ["r²SCAN DFPT Γ-point phonons, permittivity and Born charges with their ground state (26 atoms, 36 k-points, further k-points of its own for the field's response): 3.6 min on 16 vCPUs (Intel Xeon).", "r²SCAN single point with band energies, 4 runs (26 atoms, 36 k-points): from 17 s (bands at 15 k-points) to 2.0 min (bands at 189 k-points) on 16 vCPUs (Intel Xeon), summing to 4.2 min.", "Together these used 2.1 vCPU-hours."]}}